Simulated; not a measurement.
{"material": "Ru(0001) on Ta-ended TaN(10−12) (tungsten carbide structure)", "family": "metal films on conducting carbides and nitrides", "design": {"metal": "Ru(0001)", "substrate": "theta-TaN(10-12):Ta"}, "interface": "Ru(0001) on Ta-ended TaN(10−12) (tungsten carbide structure)", "metal_structure": "hcp", "model": "A clean film on a clean face, at 0 K. It is strained to a common cell with at least six of its atoms to a layer, and never to a smaller one or a multiple of that, even where the two lattices match, so it usually meets the face at many different sites. The work of adhesion is the work to part them, or twice the metal's surface energy if that is less. The contact angle follows from it by the Young–Dupré equation.", "method": "r²SCAN+rVV10 with PAW at 450 eV, in the DFT code. The learned potential PET-MAD searched for the face's reconstruction and the film's placing, and DFT relaxed the lowest that it found, with the ceramic's lower half held and the film's outer layers rigid. There is no dipole correction. Each material's crystal and surface energy, and an insulator's band edges, were calculated once beforehand, and aren't among this design's timed runs.", "check_against_measurements": {"summary": "The work of adhesion was compared with published wetting, mostly read at second hand (Samsonov 1980, Xiao 1996, Nicholas 1998, Frage 2002, and others). Nearly all is of liquid drops, whose works were divided by 0.78, the median ratio of the liquids' measured tensions to the calculated surface energies. Only six pairs on these crystals were scored, too few for a verdict. Changes between Ag, Cu, Co and Ni on TiN were 0.89 J/m² off, against 1.68 for predicting none. The one change of substrate was 2.7 J/m² off, against a single doubtful angle for Co on ZrN, so the least change is supported only for a change of metal. On TiN and TiC, Ag, Cu, Co and Sn came out 0.5 to 1.2 J/m² too high. Pairs that reacted in the laboratory or were disputed were left out, though some are allowed here, such as Co on TiC. The angle was not scored, and the height is unchecked. Those six are all on the rock salt structure. Two that were found later, Cu on Mo₂C and Ag on Ti₂SnC, were missed by 0.1 and 0.2 J/m². The second was calculated to wet fully, so its value is just twice silver's surface energy. The other structures are unchecked, as are films of Sb, Bi and compounds.", "properties": {"work of adhesion": {"bar": "missed, with an error in a change of 1.30 J/m² where at most 0.45 was allowed, on 4 independent changes where 8 were needed", "least_change_taken_as_resolved": "1.5 J/m²"}}}, "warnings": ["This face's ending names its highest atoms, or an ionic crystal's highest cation, which needn't make up its whole outer plane."], "caution": "Some of these results are doubtful; see the notes after them.", "work_of_adhesion_J_per_m2": 4.89, "work_to_part_J_per_m2": 4.89, "work_to_part_before_sides_relax_J_per_m2": 6.27, "work_to_part_by_PET_MAD_J_per_m2": 4.53, "given_back_as_sides_relax_J_per_m2": {"film": 0.82, "ceramic": 0.57}, "contact_angle_degrees": 59, "metal_surface_energy_J_per_m2": 3.24, "ceramic_surface_energy_mean_of_both_faces_J_per_m2": 3.75, "first_layer_above_highest_ceramic_atom_angstrom": 1.76, "first_layer_to_nearest_ceramic_atom": {"Ru–N": {"least_angstrom": 2.8, "mean_angstrom": 3.39, "film_atoms": 15, "film_atoms_near_the_least": 5, "near_means_within_angstrom": 0.35}, "Ru–Ta": {"least_angstrom": 2.37, "mean_angstrom": 2.6, "film_atoms": 15, "film_atoms_near_the_least": 11, "near_means_within_angstrom": 0.35}}, "in_the_top_angstrom_of_a_cell_of_the_bare_face": "1 Ta and 1 N", "area_angstrom2": 102.6, "film_principal_strains": [0.0628, 0.0224], "angle_as_laid_between_film_shortest_in_plane_bond_and_face_shortest_repeat_degrees": 15.9, "k_mesh": [3, 2, 1], "crystals": ["TaN is indexed in P-6m2, with a = 2.930 Å, c = 2.880 Å, as DFT relaxed it. It started from the Crystallography Open Database's entry 1538016, which PET-MAD relaxed first."], "structure_relaxed_by_PET_MAD": {"cell_angstrom": [[-2.585, 7.855, 0.0], [-13.058, 0.0, 0.0], [0.0, 0.0, 27.423]], "elements": ["N", "N", "N", "N", "N", "N", "Ta", "Ta", "Ta", "Ta", "Ta", "Ta", "N", "N", "N", "N", "N", "N", "Ta", "Ta", "Ta", "Ta", "Ta", "Ta", "N", "N", "N", "N", "N", "N", "Ta", "Ta", "Ta", "Ta", "Ta", "Ta", "N", "N", "N", "N", "N", "N", "Ta", "Ta", "Ta", "Ta", "Ta", "Ta", "N", "N", "N", "N", "N", "N", "Ta", "Ta", "Ta", "Ta", "Ta", "Ta", "N", "N", "N", "N", "N", "N", "Ta", "Ta", "Ta", "Ta", "Ta", "Ta", "N", "N", "N", "N", "N", "N", "Ta", "Ta", "Ta", "Ta", "Ta", "Ta", "Ru", "Ru", "Ru", "Ru", "Ru", "Ru", "Ru", "Ru", "Ru", "Ru", "Ru", "Ru", "Ru", "Ru", "Ru", "Ru", "Ru", "Ru", "Ru", "Ru", "Ru", "Ru", "Ru", "Ru", "Ru", "Ru", "Ru", "Ru", "Ru", "Ru", "Ru", "Ru", "Ru", "Ru", "Ru", "Ru", "Ru", "Ru", "Ru", "Ru", "Ru", "Ru", "Ru", "Ru", "Ru", "Ru", "Ru", "Ru", "Ru", "Ru", "Ru", "Ru", "Ru", "Ru", "Ru", "Ru", "Ru", "Ru", "Ru", "Ru"], "positions_angstrom": [[-11.577, 4.174, 5.5], [-3.733, 6.792, 5.5], [-5.048, 4.174, 5.5], [-10.262, 6.792, 5.5], [-12.891, 1.555, 5.5], [-6.362, 1.555, 5.5], [-7.881, 0.678, 6.269], [-13.095, 3.297, 6.269], [-1.351, 0.678, 6.269], [-6.566, 3.297, 6.269], [-11.78, 5.915, 6.269], [-5.251, 5.915, 6.269], [-8.437, 4.236, 6.782], [-13.651, 6.854, 6.782], [-1.908, 4.236, 6.782], [-7.122, 6.854, 6.782], [-9.751, 1.618, 6.782], [-3.222, 1.618, 6.782], [-10.356, 3.561, 7.394], [-2.512, 6.179, 7.394], [-3.826, 3.561, 7.394], [-9.041, 6.179, 7.394], [-11.67, 0.942, 7.394], [-5.141, 0.942, 7.394], [-7.142, 1.947, 8.01], [-12.357, 4.566, 8.01], [-13.672, 1.947, 8.01], [-5.828, 4.566, 8.01], [-11.042, 7.184, 8.01], [-4.513, 7.184, 8.01], [-9.082, 1.282, 8.775], [-14.296, 3.9, 8.775], [-2.552, 1.282, 8.775], [-7.767, 3.9, 8.775], [-12.982, 6.518, 8.775], [-6.452, 6.518, 8.775], [-9.705, 4.873, 9.154], [-14.92, 7.491, 9.154], [-3.176, 4.873, 9.154], [-8.39, 7.491, 9.154], [-11.02, 2.255, 9.154], [-4.491, 2.255, 9.154], [-6.442, 1.596, 10.038], [-11.664, 4.222, 10.029], [-12.977, 1.597, 10.042], [-5.127, 4.211, 10.032], [-10.348, 6.84, 10.038], [-3.814, 6.83, 10.038], [-8.365, 2.562, 10.445], [-13.59, 5.178, 10.438], [-1.83, 2.553, 10.486], [-7.049, 5.18, 10.441], [-12.267, 7.799, 10.456], [-5.725, 7.796, 10.47], [-10.327, 1.913, 11.196], [-2.482, 4.506, 11.248], [-3.776, 1.895, 11.249], [-9.012, 4.529, 11.192], [-14.228, 7.142, 11.211], [-7.682, 7.146, 11.214], [-5.763, 2.888, 11.718], [-10.976, 5.523, 11.722], [-12.279, 2.902, 11.736], [-4.442, 5.507, 11.722], [-7.071, 0.266, 11.726], [-0.53, 0.265, 11.745], [-7.768, 2.241, 12.674], [-12.948, 4.876, 12.671], [-1.164, 2.22, 12.715], [-6.436, 4.851, 12.65], [-11.651, 7.517, 12.678], [-5.073, 7.451, 12.688], [-9.629, 3.229, 12.686], [-14.865, 5.782, 12.729], [-3.1, 3.169, 12.811], [-8.315, 5.81, 12.69], [-10.952, 0.607, 12.713], [-4.38, 0.569, 12.795], [-11.292, 2.474, 13.752], [-3.663, 5.003, 13.798], [-4.962, 2.45, 13.726], [-10.029, 5.108, 13.741], [-15.187, 7.574, 13.793], [-8.706, 7.65, 13.755], [-19.615, 15.873, 15.418], [-17.701, 10.551, 15.568], [-19.597, 8.362, 15.511], [-17.91, 13.29, 15.729], [-20.338, 11.189, 15.964], [-22.322, 9.064, 15.677], [-21.244, 13.705, 15.406], [-22.893, 11.519, 15.098], [-24.839, 9.408, 15.514], [-23.916, 13.858, 15.675], [-25.897, 11.75, 15.866], [-27.913, 9.54, 15.859], [-26.597, 14.644, 15.542], [-28.561, 12.194, 15.245], [-29.044, 15.138, 15.616], [-16.51, 9.436, 17.698], [-17.054, 11.994, 17.717], [-19.058, 9.901, 17.724], [-17.926, 14.878, 17.637], [-19.776, 12.833, 17.686], [-21.919, 10.403, 17.793], [-20.857, 15.187, 17.642], [-22.546, 12.998, 17.697], [-24.46, 10.925, 17.721], [-23.545, 15.669, 17.664], [-25.45, 13.581, 17.725], [-27.511, 11.426, 17.746], [-23.741, 8.341, 17.722], [-28.2, 13.999, 17.68], [-26.345, 8.86, 17.71], [-19.2, 15.688, 19.795], [-17.476, 10.451, 19.795], [-19.399, 8.356, 19.795], [-18.338, 13.069, 19.795], [-20.26, 10.975, 19.795], [-22.183, 8.88, 19.795], [-21.122, 13.593, 19.795], [-23.044, 11.498, 19.795], [-24.967, 9.404, 19.795], [-23.906, 14.117, 19.795], [-25.828, 12.022, 19.795], [-27.751, 9.927, 19.795], [-26.69, 14.64, 19.795], [-28.612, 12.546, 19.795], [-29.474, 15.164, 19.795], [-16.261, 9.404, 21.923], [-17.123, 12.022, 21.923], [-19.045, 9.927, 21.923], [-17.985, 14.64, 21.923], [-19.907, 12.546, 21.923], [-21.829, 10.451, 21.923], [-20.769, 15.164, 21.923], [-22.691, 13.069, 21.923], [-24.613, 10.975, 21.923], [-23.553, 15.688, 21.923], [-25.475, 13.593, 21.923], [-27.397, 11.498, 21.923], [-23.752, 8.356, 21.923], [-28.259, 14.116, 21.923], [-26.536, 8.88, 21.923]]}, "structure_relaxed_by_DFT": {"cell_angstrom": [[-2.585, 7.855, 0.0], [-13.058, 0.0, 0.0], [0.0, 0.0, 27.423]], "elements": ["N", "N", "N", "N", "N", "N", "Ta", "Ta", "Ta", "Ta", "Ta", "Ta", "N", "N", "N", "N", "N", "N", "Ta", "Ta", "Ta", "Ta", "Ta", "Ta", "N", "N", "N", "N", "N", "N", "Ta", "Ta", "Ta", "Ta", "Ta", "Ta", "N", "N", "N", "N", "N", "N", "Ta", "Ta", "Ta", "Ta", "Ta", "Ta", "N", "N", "N", "N", "N", "N", "Ta", "Ta", "Ta", "Ta", "Ta", "Ta", "N", "N", "N", "N", "N", "N", "Ta", "Ta", "Ta", "Ta", "Ta", "Ta", "N", "N", "N", "N", "N", "N", "Ta", "Ta", "Ta", "Ta", "Ta", "Ta", "Ru", "Ru", "Ru", "Ru", "Ru", "Ru", "Ru", "Ru", "Ru", "Ru", "Ru", "Ru", "Ru", "Ru", "Ru", "Ru", "Ru", "Ru", "Ru", "Ru", "Ru", "Ru", "Ru", "Ru", "Ru", "Ru", "Ru", "Ru", "Ru", "Ru", "Ru", "Ru", "Ru", "Ru", "Ru", "Ru", "Ru", "Ru", "Ru", "Ru", "Ru", "Ru", "Ru", "Ru", "Ru", "Ru", "Ru", "Ru", "Ru", "Ru", "Ru", "Ru", "Ru", "Ru", "Ru", "Ru", "Ru", "Ru", "Ru", "Ru"], "positions_angstrom": [[-11.577, 4.174, 5.5], [-3.733, 6.792, 5.5], [-5.048, 4.174, 5.5], [-10.262, 6.792, 5.5], [-12.891, 1.555, 5.5], [-6.362, 1.555, 5.5], [-7.881, 0.678, 6.269], [-13.095, 3.297, 6.269], [-1.351, 0.678, 6.269], [-6.566, 3.297, 6.269], [-11.78, 5.915, 6.269], [-5.251, 5.915, 6.269], [-8.437, 4.236, 6.782], [-13.651, 6.854, 6.782], [-1.908, 4.236, 6.782], [-7.122, 6.854, 6.782], [-9.751, 1.618, 6.782], [-3.222, 1.618, 6.782], [-10.356, 3.561, 7.394], [-2.512, 6.179, 7.394], [-3.826, 3.561, 7.394], [-9.041, 6.179, 7.394], [-11.67, 0.942, 7.394], [-5.141, 0.942, 7.394], [-7.142, 1.947, 8.01], [-12.357, 4.566, 8.01], [-13.672, 1.947, 8.01], [-5.828, 4.566, 8.01], [-11.042, 7.184, 8.01], [-4.513, 7.184, 8.01], [-9.082, 1.282, 8.775], [-14.296, 3.9, 8.775], [-2.552, 1.282, 8.775], [-7.767, 3.9, 8.775], [-12.982, 6.518, 8.775], [-6.452, 6.518, 8.775], [-9.705, 4.873, 9.154], [-14.92, 7.491, 9.154], [-3.176, 4.873, 9.154], [-8.39, 7.491, 9.154], [-11.02, 2.255, 9.154], [-4.491, 2.255, 9.154], [-6.444, 1.595, 10.029], [-11.663, 4.218, 10.019], [-12.976, 1.597, 10.034], [-5.126, 4.212, 10.02], [-10.349, 6.84, 10.03], [-3.813, 6.831, 10.028], [-8.357, 2.557, 10.439], [-13.592, 5.175, 10.431], [-1.831, 2.559, 10.472], [-7.041, 5.178, 10.436], [-12.265, 7.796, 10.441], [-5.722, 7.797, 10.45], [-10.314, 1.907, 11.179], [-2.48, 4.502, 11.242], [-3.764, 1.893, 11.231], [-8.999, 4.528, 11.176], [-14.216, 7.134, 11.203], [-7.676, 7.14, 11.196], [-5.77, 2.881, 11.712], [-10.975, 5.518, 11.724], [-12.268, 2.888, 11.739], [-4.445, 5.511, 11.714], [-7.075, 0.27, 11.752], [-0.52, 0.269, 11.739], [-7.767, 2.231, 12.689], [-12.95, 4.855, 12.633], [-1.156, 2.228, 12.741], [-6.422, 4.847, 12.636], [-11.638, 7.513, 12.697], [-5.062, 7.459, 12.681], [-9.607, 3.245, 12.664], [-14.871, 5.779, 12.734], [-3.109, 3.172, 12.777], [-8.315, 5.798, 12.673], [-10.938, 0.591, 12.694], [-4.37, 0.572, 12.758], [-11.172, 2.428, 13.738], [-3.717, 4.99, 13.792], [-4.963, 2.456, 13.688], [-10.029, 5.092, 13.716], [-15.163, 7.568, 13.757], [-8.607, 7.607, 13.749], [-19.568, 15.76, 15.393], [-17.631, 10.508, 15.53], [-19.498, 8.396, 15.508], [-17.912, 13.219, 15.694], [-20.234, 11.195, 15.888], [-22.343, 9.035, 15.59], [-21.334, 13.707, 15.424], [-22.867, 11.528, 15.276], [-24.846, 9.385, 15.509], [-23.993, 13.84, 15.665], [-25.891, 11.765, 15.843], [-28.068, 9.706, 15.669], [-26.638, 14.663, 15.468], [-28.452, 12.375, 15.165], [-29.13, 15.189, 15.605], [-16.423, 9.379, 17.697], [-17.064, 11.956, 17.692], [-19.032, 9.896, 17.693], [-17.973, 14.737, 17.669], [-19.855, 12.736, 17.718], [-21.876, 10.442, 17.72], [-20.852, 15.151, 17.628], [-22.616, 13.019, 17.672], [-24.471, 10.922, 17.686], [-23.575, 15.675, 17.639], [-25.476, 13.606, 17.716], [-27.53, 11.442, 17.717], [-23.758, 8.326, 17.678], [-28.202, 14.021, 17.656], [-26.488, 8.907, 17.66], [-19.216, 15.684, 19.729], [-17.492, 10.447, 19.729], [-19.414, 8.352, 19.729], [-18.354, 13.065, 19.729], [-20.276, 10.971, 19.729], [-22.198, 8.876, 19.729], [-21.138, 13.589, 19.729], [-23.06, 11.494, 19.729], [-24.982, 9.4, 19.729], [-23.922, 14.113, 19.729], [-25.844, 12.018, 19.729], [-27.766, 9.924, 19.729], [-26.706, 14.636, 19.729], [-28.628, 12.542, 19.729], [-29.49, 15.16, 19.729], [-16.277, 9.4, 21.857], [-17.139, 12.018, 21.857], [-19.061, 9.924, 21.857], [-18.0, 14.636, 21.857], [-19.923, 12.542, 21.857], [-21.845, 10.447, 21.857], [-20.784, 15.16, 21.857], [-22.707, 13.065, 21.857], [-24.629, 10.971, 21.857], [-23.568, 15.684, 21.857], [-25.491, 13.589, 21.857], [-27.413, 11.494, 21.857], [-23.767, 8.352, 21.857], [-28.275, 14.113, 21.857], [-26.551, 8.876, 21.857]]}, "notes_on_the_results": {"known_limit": "The work to part is the strained film's, while the metal's surface energy is the unstrained one. The contact angle, the cap on the work of adhesion and any interface energy therefore mix the two, and may be biased where the strain changes the film's area by over 5%, as it does in this cell. The size of that bias wasn't calculated. "}, "run_times": ["search of a film's placings with PET-MAD (144 atoms): 138 s on 16 vCPUs (AMD EPYC).", "r²SCAN+rVV10 relaxation of a slab, 5 runs (60 to 144 atoms): 32 to 1,027 s each on 16 vCPUs (AMD EPYC, Intel Xeon)."]}